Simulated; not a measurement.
{"formula": "Dy2Ni2Al", "space_group": "Immm", "property": "surface energy and work function", "of": {"face": "(1 0 1)", "termination": "half a plane of Al, with Dy at 0.75 Å beneath it as cut"}, "method": {"name": "r²SCAN on a slab", "program": "our DFT code", "known_error": "In our r²SCAN tests, work functions were 0.2 eV too low on average and up to 0.7 (37 faces of 16 crystals), and five elements' mean surface energies within 21% of measurement; compounds' are untested."}, "notes": ["The slab has no spin, so any moment that Ni would take up at the face is left out.", "The surface stress is rough: in our test on one face of a metal, it went from 0.8 to 1.9 N/m with the mesh and the thickness.", "The cut leaves half of one plane on each side, and a face that ends in a whole plane can have very different values.", "The cut breaks 16.2 Dy–Al (3.15 to 3.22 Å), 16.2 Dy–Ni (2.95 Å), 12.1 Dy–Dy (3.34 to 3.48 Å) and 8.1 Ni–Al (2.52 Å) bonds per nm², for the two new faces together.", "The slab is bare and stoichiometric. A learned potential (PET-OMat) chose its cut and starting positions, from which r²SCAN relaxed it. A reconstruction may have been missed, and no other thickness was tried.", "The remaining notes are on the crystal's structure and ground state.", "Dy is calculated as trivalent, with its 4f electrons held in the core, so their moment and levels are left out. Its PAW file is pslibrary's, regenerated with an added f projector that was set by agreement with VASP."], "caution": "The crystal's structure or ground state is in some doubt; see the notes after the results.", "structure": {"cell": {"a": 4.159, "b": 5.353, "c": 8.261}, "sites": [["Dy", "4i", 0, 0, 0.2978], ["Ni", "4g", 0, 0.2658, 0], ["Al", "2b", 0, 0.5, 0.5]], "relaxed_in": "r²SCAN", "starting_structure": "a calculated one from the Materials Project", "slab": {"atoms": 40, "thickness_A": 14.9, "surface_cell": {"a": 5.35, "b": 9.25, "gamma": 90.0}}}, "values": {"surface_energy_J_per_m2": 1.62, "work_function_eV": 3.23, "tensile_surface_stress_averaged_over_directions_N_per_m": 1.5, "outer_atoms_move_out_from_slab_middle_A": {"Al": -0.23}}, "ground_state": {"method": "r²SCAN", "program": "our DFT code", "energy_above_hull_meV_per_atom": 0, "magnetic_order_without_4f_moments": "none"}, "notes_on_the_results": {"notes": ["Another cut of this face gives 1.65 J/m², as the mean of its two sides.", "Another cut of this face gives 1.6 J/m².", "The remaining notes are on the crystal's structure and ground state.", "Learned potentials relaxed some other structures of this formula and put them higher, and DFT didn't calculate them, so one may still be lower."]}, "run_times": {"this_property": ["The learned potential PET-OMat, first guess at the structure, which DFT may not use (5 atoms): 7 s on 4 vCPUs (Intel Xeon).", "The learned potential PET-OMat, screening and relaxations of candidate slabs, 3 runs (at most 112 atoms): from 26 s (1 face) to 1.9 min (12 faces) on 16 vCPUs, summing to 2.8 min.", "Our DFT code, r²SCAN relaxation in a fixed cell, 5 runs (cell with vacuum): from 20 s (20 atoms, 81 k-points, 4 steps) to 67 s (40 atoms, 28 k-points, 5 steps) on 16 vCPUs (AMD EPYC), summing to 2.8 min.", "Our DFT code, r²SCAN single point, 6 runs: from 21 s (10 atoms, 1,188 k-points) to 49 s (40 atoms, 66 k-points, cell with vacuum) on 16 vCPUs (AMD EPYC), summing to 3.2 min.", "Our DFT code, r²SCAN single point, 3 runs (5 atoms): from 45 s (2,178 k-points) to 91 s (2,535 k-points) on 4 vCPUs (Intel Xeon), summing to 3.7 min.", "Together these used 2.6 vCPU-hours.", "These runs were for 5 cuts of its faces together."]}}